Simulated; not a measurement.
{"formula": "V5Cr4Au", "space_group": "P4/mmm", "property": "relaxed structure and formation energy", "method": {"name": "r²SCAN", "program": "dft", "known_error": "On magnetic metals in our tests, it missed measured formation enthalpies by 0.08 eV per atom and volumes by 2% on average. Its competing phases and elements may have used any of our builds. Put on one zero, their energies agreed within 0.13 meV per atom in nine of ten, but about one magnetic run in fifty ended in another state."}, "notes": ["A learned potential took the relaxation's first steps, and DFT finished it. No distortion of lower symmetry was looked for, except any that an order of spins or orbitals brings, so the crystal may be unstable against one.", "The values with spin–orbit coupling rest on a further run, with no atom moved and the spins started along c. All the others leave it out.", "The hull is built from a list of measured and predicted phases of these elements, in the same method. Most of those were relaxed by a learned potential and then loosely by DFT, which in a few left the potential's cell as it was.", "In our tests the cohesive energies of 22 transition metals missed by 0.4 eV per atom on average, and a compound carries its elements' errors in proportion.", "The states at the Fermi level are averaged over about 0.1 eV.", "A label such as V1 counts that element's sites, in the structure's order.", "The formation energy is relative to bcc V, antiferromagnetic bcc Cr and fcc Au.", "Our list of phases has no other structure of this formula, so none was compared.", "r²SCAN puts the magnetic metals Cr, Fe and Co too low in energy beside many of their compounds, so one that has been made can seem unstable, most of all where that element is among its competing phases. In our tests, the formation energies of CoSb, Co₂P, Zr₂Co, HfCo₂, FeGe, FeSi and Cr₃Si lay about 0.1 to 0.2 eV per atom above measured ones, but those of Pt's alloys with Cr or Fe (CrPt₃, FePt, FePt₃ and Fe₃Pt) lay about as far below.", "r²SCAN can give a metal moments that are too large, or that the real one lacks, and can choose the wrong order."], "structure": {"cell": {"a": 2.995, "c": 14.965}, "sites": [["V", "1a", 0, 0, 0], ["V", "2g", 0, 0, 0.1941], ["V", "2g", 0, 0, 0.3821], ["Cr", "2h", 0.5, 0.5, 0.0974], ["Cr", "2h", 0.5, 0.5, 0.2928], ["Au", "1d", 0.5, 0.5, 0.5]], "relaxed_in": "r²SCAN", "before_relaxation": {"source": "a calculated one from the Alexandria database", "space_group": "P4/mmm", "cell": {"a": 2.927, "c": 15.327}, "sites": [["V", "1a", 0, 0, 0], ["V", "2g", 0, 0, 0.1898], ["V", "2g", 0, 0, 0.3743], ["Cr", "2h", 0.5, 0.5, 0.0946], ["Cr", "2h", 0.5, 0.5, 0.2863], ["Au", "1d", 0.5, 0.5, 0.5]]}}, "values": {"formation_energy_eV_per_atom": 0.015, "energy_above_hull_meV_per_atom": 67, "cohesive_energy_eV_per_atom": 4.06, "band_gap_eV": 0.0, "states_at_fermi_level_per_eV_per_atom": 0.81, "unenhanced_sommerfeld_coefficient_mJ_per_K2_per_mol_of_atoms": 1.91, "density_g_per_cm3": 8.16, "volume_Å3_per_atom": 13.43, "magnetic_order": "ferrimagnetic", "kind_of_order_is_decided_in_this_method": true, "net_moment_μB_per_formula_unit": 0.18, "formation_energy_with_spin_orbit_eV_per_atom": 0.006, "band_gap_with_spin_orbit_eV": 0.0, "states_at_fermi_level_with_spin_orbit_per_eV_per_atom": 0.82, "dimensions_of_bonding": 3, "is_polar": false, "nearest_neighbours_Å": {"V–Cr": 2.5, "V–Au": 2.76}, "neighbours": {"V1": "8 Cr at 2.57 Å and 6 V (2 at 2.91 and 4 at 3.00 Å)", "V2": "8 Cr (4 at 2.57 and 4 at 2.58 Å) and 6 V (1 at 2.81, 1 at 2.91 and 4 at 3.00 Å)", "V3": "4 Cr at 2.50 Å, 4 Au at 2.76 Å and 5 V (1 at 2.81 and 4 at 3.00 Å)", "Cr1": "8 V at 2.57 Å and 6 Cr (2 at 2.92 and 4 at 3.00 Å)", "Cr2": "8 V (4 at 2.50 and 4 at 2.58 Å), 5 Cr (1 at 2.92 and 4 at 3.00 Å) and 1 Au at 3.10 Å", "Au": "8 V at 2.76 Å, 4 Au at 3.00 Å and 2 Cr at 3.10 Å"}, "lowest_mixture_of_other_formulas": [{"formula": "Cr", "share_of_atoms": 0.4}, {"formula": "V8Au", "space_group": "I4/mmm", "share_of_atoms": 0.36, "formation_energy_eV_per_atom": -0.066, "structure_is_by_analogy": true}, {"formula": "V3Au", "space_group": "Pm-3n", "share_of_atoms": 0.24, "formation_energy_eV_per_atom": -0.121, "structure_is_from": "the Materials Project"}], "energy_above_that_mixture_meV_per_atom": 67}, "run_times": {"relaxation_and_ground_state": ["The learned potential PET-OMat, first guess at the structure, which DFT may not use (10 atoms): 8 s on 4 vCPUs (AMD EPYC).", "r²SCAN single point, 5 runs (10 atoms, spin-polarised): from 22 s (64 k-points) to 2.4 min (392 k-points, light settings) on 4 vCPUs (AMD EPYC), summing to 7.4 min.", "r²SCAN single point, 5 runs (20 atoms, spin-polarised, light settings): from 56 s (196 k-points) to 1.7 min (200 k-points) on 16 vCPUs (AMD EPYC), summing to 6.5 min.", "r²SCAN relaxation, 3 runs (spin-polarised): from 17 s (10 atoms, 324 k-points, 7 steps) to 33 s (20 atoms, 144 k-points, 7 steps) on 16 vCPUs (AMD EPYC), summing to 72 s.", "r²SCAN single point, 61 runs (10 atoms): from 13 s (507 k-points, light settings) to 2.0 min (507 k-points, spin-polarised, light settings) on 4 vCPUs (AMD EPYC), summing to 44 min.", "r²SCAN single point, 16 runs (20 atoms, spin-polarised): from 17 s (196 k-points, light settings) to 55 s (200 k-points, light settings) on 16 vCPUs (AMD EPYC), summing to 9.1 min.", "r²SCAN single point with band energies (10 atoms, 676 k-points, bands at 169 k-points, spin-polarised): 24 s on 16 vCPUs (AMD EPYC).", "r²SCAN single point with density of states (10 atoms, 162 k-points, 1,296-point k-mesh for the density of states, spin-polarised): 16 s on 16 vCPUs (AMD EPYC).", "r²SCAN+SOC single point with density of states (10 atoms, 162 k-points, 1,296-point k-mesh for the density of states): 35 s on 16 vCPUs (AMD EPYC).", "Together these used 8.3 vCPU-hours."]}}